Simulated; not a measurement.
{"formula": "Ca2Cr3O8", "space_group": "P-1", "property": "refractive index and optical absorption", "method": {"name": "r²SCAN+U by independent particles, moved to HSE06's gap, without excitons, local fields, phonons or spin–orbit coupling", "program": "dft", "known_error": "We have no test on magnets, and in our tests on 54 other crystals with direct gaps over 1.2 eV, it missed the refractive index measured below the gap by 3% on average."}, "notes": ["HSE06 can hold up moments and open a false gap in a compound that is really a metal, as many with one d electron or a mixed valence are.", "The onsets share the error of HSE06's gap. In our tests on 44 magnetic insulators of 3d metals, HSE06 missed the measured gap, mostly an edge of absorption, by 0.7 eV on average, and was usually too wide.", "Coordinates of k are in the reciprocal axes of the conventional cell.", "The remaining notes are on the crystal's structure and ground state.", "r²SCAN+U can choose the wrong magnetic order, or give one to a crystal that really has none.", "With a U, an order of the d orbitals can distort a crystal far more than it really does."], "caution": "Some of these results are doubtful; see the notes after them.", "values": {"refractive_index_at_long_wavelengths": 2.27, "electronic_permittivity": 5.16, "refractive_index_at_589_nm": 2.66, "refractive_index_at_589_nm_by_polarisation": {"at 19° from c": 2.17, "at 29° from a": 2.55, "at 37° from b": 3.17}, "birefringence_at_long_wavelengths": 0.423, "birefringence_at_589_nm": 1.0, "abbe_number": null, "onset_of_direct_absorption_at_1_per_μm_eV": 2.12, "onset_above_band_gap_eV": 0.0, "onset_of_direct_absorption_at_10_per_μm_eV": 2.42, "direct_absorption_at_589_nm_per_μm": 0, "efficiency_of_an_ideal_solar_cell_0.5_μm_thick_by_direct_absorption_percent": 20.0}, "structure": {"cell": {"a": 4.985, "b": 5.915, "c": 6.242, "alpha": 61.92, "beta": 72.04, "gamma": 89.63}, "sites": [["Ca", "2i", 0.1707, 0.723, 0.5475], ["Cr", "1a", 0, 0, 0], ["Cr", "2i", 0.4896, 0.2631, 0.9958], ["O", "2i", 0.1051, 0.6841, 0.1921], ["O", "2i", 0.1124, 0.1176, 0.2048], ["O", "2i", 0.408, 0.0969, 0.8022], ["O", "2i", 0.4621, 0.5917, 0.7924]], "relaxed_in": "r²SCAN+U (U = 1 eV on Cr)", "starting_structure": "a calculated one from the Alexandria database"}, "ground_state": {"method": "r²SCAN+U", "program": "dft", "energy_above_hull_meV_per_atom": 63, "magnetic_order": "ferromagnetic"}, "notes_on_the_results": {"notes": ["Every transition is moved up by 1.53 eV, which makes the least direct gap 2.12 eV, as in HSE06. That is also its band gap.", "The transition across r²SCAN+U's least direct gap, at the zone-boundary point k = (0.5, 0, 0), is weak: its Kane energy 2|p|²/m is 0.13 eV, as a mean over polarisations. No transition at that point up to 3.0 eV higher has a mean Kane energy of 1 eV.", "Some polarisation reaches 1 per μm at 2.12 eV, and at 2.37 eV all of them do, a spread of 0.25 eV. The first polarisation lies at 41° from b and the last at 25° from c, 85° apart.", "Up to 9 eV, the mean ε₂, smoothed, has peaks of 4.0 at 2.9 eV, 2.0 at 4.1 eV and 6.1 at 7.7 eV.", "The mean index rises by 0.0459 from 656 to 486 nm, for an Abbe number of 36.3, which doesn't count, since the crystal absorbs at or near those wavelengths.", "Sunlight (AM1.5G) offers 12.1 mA/cm² above the band gap of 2.12 eV, of which a film 500 nm thick on a mirror, with no reflection at its front, absorbs 11.9. With only the radiative loss of a perfect absorber with that gap, a film's efficiency would be 20.0%. That is as uncertain as the absorption near the edge.", "The shift exceeds the gap that it corrects, so the strength of the absorption near the edge is uncertain. Where that absorption is strong, the index is uncertain too, even at long wavelengths. In a magnet one shift for all transitions is crude, and those within an ion's own shell, which colour many such crystals, are missing.", "The remaining notes are on the crystal's structure and ground state.", "The crystal's relaxation began in space group C2/m with 13 atoms in the primitive cell, and didn't keep that symmetry.", "Learned potentials relaxed some other structures of this formula and put them higher, and DFT didn't calculate them, so one may still be lower.", "In our tests on oxides of tetravalent or pentavalent Cr, so narrow a gap in r²SCAN with a U was typically a quarter of HSE06's. So it may be several times too narrow, though the only one that we could set against measurement was too wide."]}, "run_times": {"this_property": ["HSE06 single point with band energies (13 atoms, 60 k-points, bands at 8 k-points, spin-polarised): 82 s on 16 vCPUs (AMD EPYC).", "r²SCAN+U single point with independent-particle optics, 2 runs (13 atoms, 288 k-points, spin-polarised): 66 s (1 k-point for the optics, 42 empty bands) and 14 min (61 empty bands) on 16 vCPUs (AMD EPYC).", "Together these used 4.3 vCPU-hours."]}}